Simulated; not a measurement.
{"formula": "RbBiF6", "space_group": "P4_2/mcm", "property": "refractive index and optical absorption", "method": {"name": "r²SCAN by independent particles, moved to HSE06's gap, without excitons, local fields, phonons or spin–orbit coupling", "program": "dft", "known_error": "In our tests on 54 crystals with direct gaps over 1.2 eV, it missed the refractive index measured below the gap by 3% on average, while Abbe numbers were about a quarter too high, and absorption near the edge was often only half the measured."}, "notes": ["If p, d or f levels of Bi form a band edge, spin–orbit coupling mixes them, which can brighten a weak or forbidden transition, though not one that parity forbids, and can shrink the spread between polarisations.", "The onsets rest on HSE06's gap, which is too narrow in such halides, and leave out excitons, which lower a real edge and so take back part of that error. In our tests on five, that gap lay from 1.5 eV under the measured edge of absorption to 0.3 above it.", "The remaining notes are on the crystal's structure and ground state.", "The gap of a halide in r²SCAN is typically 25 to 35% too narrow, by our tests."], "caution": "The crystal's structure or ground state is in some doubt; see the notes after the results.", "values": {"refractive_index_at_long_wavelengths": 1.46, "electronic_permittivity": 2.13, "refractive_index_at_589_nm": 1.47, "birefringence_at_long_wavelengths": 0.005, "birefringence_at_589_nm": 0.005, "abbe_number": 47, "onset_of_direct_absorption_at_1_per_μm_eV": 5.66, "onset_above_band_gap_eV": 0.19, "onset_of_direct_absorption_at_10_per_μm_eV": 5.93, "direct_absorption_at_589_nm_per_μm": 0, "efficiency_of_an_ideal_solar_cell_0.5_μm_thick_by_direct_absorption_percent": 0.0}, "structure": {"cell": {"a": 5.58, "c": 9.913}, "sites": [["Rb", "2b", 0, 0, 0.25], ["Bi", "2c", 0.5, 0.5, 0], ["F", "4i", 0.2448, 0.2448, 0], ["F", "8o", 0.3188, 0.3188, 0.3591]], "relaxed_in": "r²SCAN", "starting_structure": "a guess, made by putting other elements into another crystal's structure, and relaxing or resizing it with learned potentials"}, "ground_state": {"method": "r²SCAN", "program": "dft", "energy_above_hull_meV_per_atom": 15, "magnetic_order": "none"}, "notes_on_the_results": {"notes": ["Every transition is moved up by 1.47 eV, which makes the least direct gap 5.47 eV, as in HSE06. That is also its band gap.", "The transition across r²SCAN's least direct gap, at Γ, is forbidden or nearly so: its Kane energy 2|p|²/m is under 0.01 eV. The first transition at that point whose mean Kane energy is 1 eV or more lies 0.50 eV higher.", "Some polarisation reaches 1 per μm at 5.63 eV, and at 5.76 eV all of them do, a spread of 0.13 eV. By axis, it is first reached at 5.76 eV across c and 5.63 eV along c.", "Up to 12 eV, the mean ε₂, smoothed by 0.1 eV, has peaks of 1.7 at 6.4 eV and 7.3 at 8.6 eV.", "The remaining notes are on the crystal's structure and ground state.", "The crystal lies 15 meV per atom above another structure of this formula, one from the Materials Project in space group R-3."]}, "run_times": {"this_property": ["HSE06 single point with band energies (16 atoms, 18 k-points, bands at 4 k-points): 6 s on 16 vCPUs (AMD EPYC).", "r²SCAN single point with independent-particle optics (16 atoms, 75 k-points, 127 bands, k·p interpolation between the k-points): 51 s on 4 vCPUs (Intel Xeon).", "r²SCAN single point with independent-particle optics (16 atoms, 75 k-points, 1 k-point for the optics, 33 empty bands): 21 s on 4 vCPUs (Intel Xeon).", "Together these used 6.4 vCPU-minutes."]}}